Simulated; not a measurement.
{"formula": "Eu2HoTaO6", "space_group": "P2_1/c", "property": "phonon spectrum", "method": {"name": "harmonic phonons by finite displacements in r²SCAN", "program": "Our DFT code for the forces and phonopy 4.13 for the dynamical matrices, with our own scripts for the force constants, their interpolation and the sums", "known_error": "In our tests of r²SCAN on magnetic insulators, mostly with a U, the highest optical frequency at Γ, without any longitudinal shift, was typically 1% from the measured one and at worst 35% (17 crystals), and the entropy, which lacks the spins' part, up to 22% too low (4). Those tests had phonopy's usual interpolation, and not this one, which hasn't been tested against measurement. It's least sure for the softest sound waves, which it can make too stiff or too soft, and so for the displacements, above all in layers, chains or molecules."}, "notes": ["The force constants are from frozen waves at 8 distinct wavevectors, on a superlattice that is at least 11 Å across.", "The LO–TO splitting is from Born charges and ε∞ found by perturbation theory in our DFT code with PBEsol+U, on the crystal as relaxed in PBEsol+U, with a U of 8.8 eV on Eu, so the longitudinal modes and the highest frequency are less sure than the rest.", "The sums over the modes are given whether or not the crystal survives to each temperature, and leave out anharmonicity, thermal expansion and the spins' part.", "The sums also lack the part of the 4f electrons that are held in the core.", "An instability between the calculated wavevectors could be missed, as could a weak one to a uniform strain.", "The Debye temperature is that of a Debye spectrum with the same mean frequency, and can lie far from the usual one, which rests on the sound waves.", "Wavevectors q are in the reciprocal axes of the conventional cell.", "Our tests of these vibrations against measurement had no crystal with a partly filled 4f shell in the core.", "The remaining notes are on the crystal's structure and ground state.", "Ho is calculated as trivalent, with its 4f electrons held in the core, so their moment and levels are left out. Its PAW file is pslibrary's, regenerated with an added f projector that was set by agreement with VASP.", "r²SCAN can make the volume of a compound of divalent Eu 5% too small.", "r²SCAN puts europium's filled 4f states too high, so the real gap may be much wider than r²SCAN's.", "r²SCAN can choose the wrong magnetic order, or give one to a crystal that really has none."], "caution": "The crystal's structure or ground state is in some doubt; see the notes after the results.", "values": {"has_imaginary_modes": false, "highest_frequency_cm-1": 761, "optical_frequencies_at_gamma_cm-1": [71, 80, 81, 85, 93, 93, 99, 99, 102, 106, 109, 111, 114, 123, 123, 157, 165, 174, 177, 180, 185, 185, 192, 196, 224, 232, 238, 242, 242, 258, 275, 281, 282, 286, 298, 315, 339, 344, 348, 371, 399, 408, 413, 417, 443, 496, 500, 503, 510, 520, 526, 570, 577, 582, 668, 730, 761], "frequencies_at_zone_boundary_cm-1": {"q = (0, 0, 1/2)": [51, 51, 54, 54, 80, 80, 88, 88, 97, 97, 98, 98, 112, 112, 116, 116, 134, 134, 153, 153, 171, 171, 183, 183, 192, 192, 210, 210, 240, 240, 246, 246, 272, 272, 280, 280, 301, 301, 325, 325, 378, 378, 398, 398, 405, 405, 427, 427, 501, 501, 523, 523, 547, 547, 577, 577, 639, 639, 744, 744], "q = (1/2, 1/2, 1/2)": [58, 58, 65, 65, 79, 79, 80, 80, 86, 86, 93, 93, 107, 107, 109, 109, 117, 117, 161, 161, 174, 174, 191, 191, 193, 193, 219, 219, 241, 241, 260, 260, 277, 277, 296, 296, 322, 322, 336, 336, 345, 345, 381, 381, 421, 421, 445, 445, 496, 496, 508, 508, 514, 514, 576, 576, 673, 673, 729, 729], "q = (0, 1/2, 1/2)": [59, 59, 66, 66, 75, 75, 78, 78, 88, 88, 92, 92, 142, 142, 146, 146, 155, 155, 158, 158, 160, 160, 164, 164, 191, 191, 209, 209, 232, 232, 255, 255, 258, 258, 299, 299, 318, 318, 342, 342, 366, 366, 390, 390, 409, 409, 426, 426, 530, 530, 543, 543, 548, 548, 560, 560, 682, 682, 708, 708], "q = (1/2, 0, 0)": [60, 63, 66, 67, 73, 74, 76, 81, 83, 86, 89, 92, 133, 133, 142, 142, 147, 153, 157, 161, 162, 163, 163, 168, 182, 188, 207, 215, 227, 229, 243, 259, 260, 265, 290, 291, 313, 322, 339, 345, 353, 359, 386, 396, 422, 427, 436, 439, 528, 529, 538, 542, 546, 547, 555, 559, 679, 683, 708, 712], "q = (1/2, 0, 1/2)": [64, 64, 66, 66, 73, 73, 80, 80, 86, 86, 102, 102, 105, 105, 137, 137, 145, 145, 153, 153, 166, 166, 175, 175, 193, 193, 205, 205, 240, 240, 249, 249, 270, 270, 281, 281, 321, 321, 336, 336, 359, 359, 382, 382, 432, 432, 438, 438, 507, 507, 530, 530, 550, 550, 563, 563, 669, 669, 723, 723], "q = (0, 1/2, 0)": [66, 66, 70, 70, 73, 73, 80, 80, 86, 86, 100, 100, 102, 102, 143, 143, 144, 144, 162, 162, 166, 166, 178, 178, 192, 192, 212, 212, 235, 235, 261, 261, 278, 278, 289, 289, 311, 311, 326, 326, 370, 370, 389, 389, 409, 409, 430, 430, 506, 506, 540, 540, 553, 553, 563, 563, 668, 668, 722, 722], "q = (1/2, 1/2, 0)": [68, 68, 69, 69, 76, 76, 78, 78, 84, 84, 86, 86, 106, 106, 108, 108, 150, 150, 162, 162, 173, 173, 177, 177, 199, 199, 210, 210, 248, 248, 269, 269, 280, 280, 290, 290, 324, 324, 332, 332, 352, 352, 372, 372, 431, 431, 436, 436, 499, 499, 513, 513, 548, 548, 560, 560, 684, 684, 715, 715]}, "dispersion_cm-1": {"(ζ, 0, 0)": {"ζ = 0": [0, 0, 0, 71, 80, 81, 85, 93, 94, 99, 99, 102, 106, 111, 112, 114, 123, 125, 157, 165, 177, 180, 185, 185, 192, 196, 197, 224, 232, 238, 242, 258, 261, 275, 282, 286, 290, 298, 339, 344, 348, 371, 399, 408, 413, 415, 417, 443, 496, 500, 503, 519, 520, 570, 577, 582, 668, 672, 730, 761], "ζ = 1/4*": [44, 50, 63, 70, 75, 78, 83, 84, 88, 90, 96, 104, 107, 117, 121, 124, 128, 137, 155, 159, 169, 174, 184, 186, 190, 195, 203, 212, 230, 239, 239, 259, 265, 271, 284, 290, 302, 309, 325, 334, 362, 371, 381, 401, 417, 428, 430, 436, 508, 512, 521, 522, 535, 562, 566, 574, 664, 669, 718, 745], "ζ = 1/2": [60, 63, 66, 67, 73, 74, 76, 81, 83, 86, 89, 92, 133, 133, 142, 142, 147, 153, 157, 161, 162, 163, 163, 168, 182, 188, 207, 215, 227, 229, 243, 259, 260, 265, 290, 291, 313, 322, 339, 345, 353, 359, 386, 396, 422, 427, 436, 439, 528, 529, 538, 542, 546, 547, 555, 559, 679, 683, 708, 712]}, "(0, ζ, 0)": {"ζ = 0": [0, 0, 0, 71, 80, 82, 85, 93, 93, 99, 99, 102, 106, 109, 111, 114, 123, 125, 164, 165, 174, 177, 180, 185, 189, 196, 199, 224, 232, 238, 242, 243, 275, 281, 282, 286, 298, 315, 338, 339, 348, 371, 385, 399, 408, 413, 420, 443, 496, 500, 510, 518, 526, 570, 577, 582, 668, 672, 730, 761], "ζ = 1/4*": [39, 42, 66, 75, 76, 78, 78, 83, 92, 94, 99, 100, 104, 108, 117, 119, 131, 135, 168, 168, 173, 178, 179, 183, 185, 194, 200, 224, 230, 240, 255, 257, 267, 271, 285, 294, 311, 318, 323, 335, 347, 376, 393, 397, 405, 409, 425, 437, 504, 506, 518, 526, 534, 566, 569, 578, 665, 677, 712, 750], "ζ = 1/2": [66, 66, 70, 70, 73, 73, 80, 80, 86, 86, 100, 100, 102, 102, 143, 143, 144, 144, 162, 162, 166, 166, 178, 178, 192, 192, 212, 212, 235, 235, 261, 261, 278, 278, 289, 289, 311, 311, 326, 326, 370, 370, 389, 389, 409, 409, 430, 430, 506, 506, 540, 540, 553, 553, 563, 563, 668, 668, 722, 722]}, "(0, 0, ζ)": {"ζ = 0": [0, 0, 0, 71, 80, 81, 85, 93, 94, 99, 99, 102, 106, 111, 114, 115, 123, 123, 157, 165, 175, 180, 185, 185, 192, 196, 201, 224, 232, 242, 242, 256, 258, 275, 282, 286, 286, 313, 339, 344, 348, 371, 398, 399, 408, 413, 417, 443, 497, 500, 503, 520, 525, 570, 577, 582, 668, 670, 730, 761], "ζ = 1/4*": [28, 29, 54, 67, 73, 80, 83, 88, 91, 98, 103, 106, 108, 109, 118, 121, 124, 125, 149, 167, 170, 178, 182, 185, 192, 196, 200, 223, 230, 243, 244, 252, 263, 273, 279, 286, 291, 312, 325, 338, 364, 377, 396, 401, 409, 412, 414, 439, 499, 502, 517, 521, 525, 565, 577, 580, 654, 654, 733, 756], "ζ = 1/2": [51, 51, 54, 54, 80, 80, 88, 88, 97, 97, 98, 98, 112, 112, 116, 116, 134, 134, 153, 153, 171, 171, 183, 183, 192, 192, 210, 210, 240, 240, 246, 246, 272, 272, 280, 280, 301, 301, 325, 325, 378, 378, 398, 398, 405, 405, 427, 427, 501, 501, 523, 523, 547, 547, 577, 577, 639, 639, 744, 744]}}, "density_of_states": {"bin_width_cm-1": 40, "percent_of_modes": [0, 11, 13, 8, 11, 5, 9, 6, 6, 5, 7, 0, 4, 6, 3, 0, 3, 2, 2, 0]}, "mean_frequency_cm-1": 286, "mean_frequency_by_element_cm-1": {"Eu": 101, "Ho": 147, "Ta": 175, "O": 390}, "debye_temperature_of_the_mean_frequency_K": 549, "widest_gap_cm-1": 57, "branch_groups": [{"branches": 48, "range_cm-1": [0, 445], "kinetic_energy_percent": {"O": 50, "Eu": 25, "Ho": 12, "Ta": 12}}, {"branches": 8, "range_cm-1": [496, 582], "kinetic_energy_percent": {"O": 99}}, {"branches": 2, "range_cm-1": [639, 686], "kinetic_energy_percent": {"O": 97}}, {"branches": 2, "range_cm-1": [707, 761], "kinetic_energy_percent": {"O": 100}}], "zero_point_energy_meV_per_atom": 53.3, "vibrational_free_energy_meV_per_atom": {"50 K": 53, "100 K": 50, "200 K": 37, "298 K": 15, "600 K": -92, "1000 K": -289}, "vibrational_entropy_J_per_K_mol_atoms": {"50 K": 2.6, "100 K": 8.0, "200 K": 17.8, "298 K": 25.4, "600 K": 41.1, "1000 K": 53.4}, "isochoric_heat_capacity_J_per_K_mol_atoms": {"50 K": 5.1, "100 K": 10.8, "200 K": 17.5, "298 K": 20.6, "600 K": 23.6, "1000 K": 24.5}, "isochoric_specific_heat_at_298_K_J_per_g_K": 0.277, "mean_on_site_force_constant_N_per_m": {"Eu": 112, "Ho": 253, "Ta": 437, "O": 170}, "rms_displacement_along_one_axis_at_298_K_Å": {"Eu": 0.084, "Ho": 0.063, "Ta": 0.057, "O": 0.089}, "rms_displacement_along_one_axis_at_0_K_Å": {"Eu": 0.036, "Ho": 0.029, "Ta": 0.027, "O": 0.059}, "rms_displacement_by_axis_at_298_K_Å": {"Eu": {"a": 0.084, "b": 0.084, "c": 0.084}, "Ho": {"a": 0.064, "b": 0.062, "c": 0.064}, "Ta": {"a": 0.058, "b": 0.057, "c": 0.056}, "O": {"a": 0.087, "b": 0.089, "c": 0.088}}}, "structure": {"cell": {"a": 5.75, "b": 5.871, "c": 9.983, "beta": 124.93}, "sites": [["Eu", "4e", 0.2621, 0.0456, 0.7497], ["Ho", "2a", 0, 0, 0], ["Ta", "2d", 0.5, 0, 0.5], ["O", "4e", 0.1738, 0.0275, 0.2649], ["O", "4e", 0.2694, 0.6962, 0.0464], ["O", "4e", 0.3582, 0.2233, 0.0509]], "relaxed_in": "r²SCAN", "starting_structure": "a calculated one from the Materials Project"}, "ground_state": {"method": "r²SCAN", "program": "our DFT code", "energy_above_hull_meV_per_atom": 0, "magnetic_order_without_the_4f_moments_of_Ho": "antiferromagnetic"}, "notes_on_the_results": {"notes": ["For the interpolation, each force constant, apart from the dipoles' part, which is summed by Ewald's method, is shared among its pair's periodic images, with weights that fall as the seventh power of their distance, and the shares are then adjusted to meet Born and Huang's conditions of rotational invariance and zero stress. That leaves the modes at the superlattice's own wavevectors as they were calculated.", "The optical frequencies at Γ are without the shift of the longitudinal modes, which takes none above the highest.", "The zone's boundary is listed only where a wave doubles the cell. The softest mode there has 45% of its kinetic energy on Eu, 24% on Ho, 20% on Ta and 12% on O, and moves the atoms mostly along a.", "The forces are those of its calculated antiferromagnetic order at 0 K.", "The dispersion's lines are in the reciprocal axes of the conventional cell, and run from Γ up to the wave that doubles the primitive cell. A point with * is interpolated, which is least sure for the lowest branches, and can make a real mode imaginary, or an imaginary one real. At ζ = 0 the longitudinal modes have their shift for that direction.", "The remaining notes are on the crystal's structure and ground state.", "Learned potentials relaxed some other structures of this formula and put them higher, and DFT didn't calculate them, so one may still be lower.", "Going by its formulas, the lowest mixture of competing phases holds more trivalent Eu than the crystal does. r²SCAN binds that ion too weakly, and so puts the crystal too low against that mixture."]}, "run_times": {"this_property": ["Our DFT code, r²SCAN single point, 145 runs (spin-polarised): from 48 s (20 atoms, 192 k-points) to 4.7 min (40 atoms, 96 k-points) on 16 vCPUs, summing to 5.4 h.", "Our DFT code, PBEsol+U single point (20 atoms, 36 k-points, spin-polarised): 39 s on 4 vCPUs (AMD EPYC).", "Our DFT code, PBEsol+U single point (20 atoms, 150 k-points, spin-polarised): 44 s on 16 vCPUs (AMD EPYC).", "Our DFT code, PBEsol+U relaxation (20 atoms, 36 k-points, spin-polarised, 8 steps): 1.9 min on 16 vCPUs (AMD EPYC).", "Our DFT code, PBEsol+U single point with band energies, 3 runs (20 atoms, 150 k-points, spin-polarised): from 49 s (bands at 10 k-points) to 77 s (bands at 97 k-points) on 16 vCPUs (AMD EPYC), summing to 3.0 min.", "Our DFT code, PBEsol+U DFPT permittivity and Born charges with their ground state (20 atoms, 36 k-points, 144-point k-mesh for the field's response in a reduced basis, spin-polarised): 5.0 min on 16 vCPUs (AMD EPYC).", "phonopy, phonon spectrum and thermal properties from given force constants (20 atoms): 5 s on 4 vCPUs (AMD EPYC).", "phonopy, phonon spectrum and thermal properties from given force constants (20 atoms): 41 s on 1 vCPU (Intel Xeon).", "phonopy, phonon density of states from given force constants (20 atoms): 12 s on 1 vCPU (Intel Xeon).", "phonopy, phonon dispersion from given force constants (20 atoms): 1 s on 1 vCPU (Intel Xeon).", "Together these used 89 vCPU-hours."]}}